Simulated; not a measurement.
{"formula": "PdPt6Ge", "space_group": "Fmmm", "property": "orbital make-up of the electronic states", "method": {"name": "r²SCAN, with Löwdin's projections of the states", "program": "our DFT code", "known_error": "In our tests on 61 crystals, our DFT code and VASP agreed within 0.05 eV on a centre and 1 point on a share nine times in ten, but another choice of orbitals often changes a share by 10 to 60% of itself, and typically moves a centre by 0.1 eV, or by 0.3 for an early metal's d and 0.7 for a metal's p."}, "notes": ["Our DFT code projects the states on free atoms' orbitals, made orthogonal by Löwdin's method, and our own script averages over energy, so counts and shares are approximate.", "A shell's centre is the mean energy of the middle 80% of its filled states, over all its element's atoms, and its marks are the means around their 10% and 90% points. Its count includes its share of the bonds, so a formally empty shell has one too.", "Energies are from the Fermi level, and states are counted down to −12 eV, or −17 for Ge 4s and Ge 4p. A shell may have gaps between its marks, so its centre is a mean and needn't be a level. Weight in a distant band can pull a mark far out, and the centre too.", "Densities of states are of both spins, and are converged to about 5%, except beside narrow peaks and in dips. Those at the Fermi level are averaged over about 0.1 eV, so beside a steep edge they take in its tail.", "The rest of the states lies in shells that aren't named, such as most elements' outer s, or in no orbital, as between the atoms. Most metals' empty p shells aren't projected on, so their neighbours' counts and shares take in part of that weight.", "These states are calculated without spin–orbit coupling, which would split Pt 5d."], "structure": {"cell": {"a": 5.488, "b": 7.474, "c": 11.875}, "sites": [["Pd", "4a", 0, 0, 0], ["Pt", "8i", 0, 0, 0.2462], ["Pt", "16j", 0.25, 0.25, 0.1219], ["Ge", "4b", 0, 0, 0.5]], "relaxed_in": "r²SCAN", "starting_structure": "a calculated one from the Alexandria database"}, "values": {"filled_shells": {"Pd 4d": {"electrons_per_atom": 9.2, "centre_eV": -3.09, "lower_mark_eV": -5.7, "upper_mark_eV": -0.9}, "Pt 5d": {"electrons_per_atom": 9.0, "centre_eV": -3.29, "lower_mark_eV": -5.9, "upper_mark_eV": -0.7}, "Ge 4s": {"electrons_per_atom": 1.5, "centre_eV": -9.21, "lower_mark_eV": -11.0, "upper_mark_eV": -1.8}, "Ge 4p": {"electrons_per_atom": 2.6, "centre_eV": -5.0, "lower_mark_eV": -7.4, "upper_mark_eV": -1.6}}, "states_at_the_fermi_level_per_eV_per_atom": 1.17, "mean_states_per_eV_per_atom_in_ranges_from_the_fermi_level": {"−1.5 to 0 eV": 1.24, "−0.3 to 0 eV": 1.15, "0 to 0.3 eV": 0.74, "0 to 1.5 eV": 0.48}, "shares_at_the_fermi_level_percent": {"Pt 5d": 83, "Pd 4d": 10, "Ge 4p": 1, "Ge 4s": 1, "the rest": 4}, "states_at_the_fermi_level_per_eV_per_atom_of_its_element": {"Pd 4d": 0.95, "Pt 5d": 1.3, "Ge 4s": 0.085, "Ge 4p": 0.14}}, "ground_state": {"method": "r²SCAN", "program": "our DFT code", "energy_above_hull_meV_per_atom": 73, "magnetic_order": "none"}, "notes_on_the_results": {"notes": ["Within 1.5 eV of the Fermi level the density of states, per eV and atom and averaged over about 0.1 eV, is highest (1.53) at −1.40 eV. Within 1.5 eV of the Fermi level it is lowest (0.37) at +0.80 eV."]}, "run_times": {"this_property": ["Our DFT code, r²SCAN single point with density of states (8 atoms, 9×9×9 k-mesh, 16×16×16 k-mesh for the density of states): 29 s on 16 vCPUs (AMD EPYC)."]}}